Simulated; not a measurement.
{"material": "amorphous P₂O₅ on Si₃Ge", "family": "amorphous insulators on silicon, germanium and other cubic channels", "design": {"channel": "Si3Ge", "host": "P", "guest": null, "share": 0.4, "nitrogen": 0}, "what": "band alignment of amorphous P₂O₅ and Si₃Ge(001), as the mean of 10 stacks", "method": "A stack is periodic, with two abrupt interfaces on Si₃Ge(001), and has no native oxide, interlayer, hydrogen or fixed charge. The insulator has just enough extra anions to take the electrons of the faces' cut bonds. The channel is an unstrained, ordered cell of eight atoms, and not a random alloy. The insulator was melted and quenched between the faces by the learned potential PET-MAD, with every mass set to 25 u, under restraints that keep the channel whole, its back bonds free of anions, the anions apart and the film unpolarised. Then r²SCAN relaxed it for up to about eight steps at one k-point, with the channel's inner planes held, and lined up the two sides by the potentials at their atoms. The insulator's edges are medians over 6 cells of the glass alone, which PET-MAD quenched and r²SCAN relaxed. They are from PBE0 with 1/ε∞ of exact exchange, in one snapshot of PET-MAD's zero-point and 300 K vibrations. The channel's edges are HSE06's at r²SCAN's lattice, with the valence edge raised as spin–orbit coupling raises r²SCAN's. The code is our DFT code, but for the channel's lattice and spin–orbit shift and the glass's ε∞, which are VASP's. The optical permittivity is from r²SCAN in VASP.", "check_against_measurements": {"summary": "This method failed its check, against internal photoemission from one group on 12 channels and photoemission from seven groups on silicon. Between channels, a change in the insulator's conduction edge over the channel's valence edge was 0.68 eV off (root mean square), where 0.5 was allowed and predicting no change gives 0.70. A change of insulator was 0.69 eV off for electrons, against 0.64, and 0.87 for holes, against 0.92. Without silica, both were about twice as far off as predicting no change. Against internal photoemission, the conduction edges of insulators other than silica lay 0.5 eV too low on silicon, on average, and 0.5 eV too high on germanium. Barriers for holes were 0.7 eV too high on average, and Al₂O₃'s and HfO₂'s on silicon 0.9 to 2.3 eV too high. Nine of the alloy channels weren't compared, SiGe among them. The channel's gap, which the barrier for electrons subtracts, is unchecked, as are the density, the permittivity and the bonds.", "properties": {}}, "caveats": ["The potential feels no long-range field, and it sets where the ions near the interface end up, and so the interface's dipole. Melting eight pairs again in r²SCAN moved their mean barriers by up to 0.7 eV, and the standard errors leave that out.", "A stack has a gap if r²SCAN gives it over 0.3 eV at its one k-point. The others are averaged in, and the mean is unsound if they are the majority.", "By our own rule, a cell is partly crystallised if its cations' strongest Bragg peak is over half a perfect crystal's. Glassy ones have 0.15 to 0.4 of it, and some lie between.", "The hybrid's gaps of these glasses can miss those of real films by about 2 eV either way. Silica's is 9.9 eV against a measured 8.9 (Afanas'ev and Stesmans, 2000)."], "percent_of_stacks_with_a_gap": 40.0, "channel_gap_ev": 0.915, "values": {"electron_barrier_ev": null, "hole_barrier_ev": null, "insulator_gap_ev": 8.908, "density_g_cm3": 1.923, "optical_permittivity": 1.993}, "standard_errors_of_sampling": {"electron_barrier_ev": 0.307, "hole_barrier_ev": 0.324, "insulator_gap_ev": 0.166, "density_g_cm3": 0.064, "optical_permittivity": 0.037}, "standard_deviation_between_stacks_ev": 0.948, "with_the_glass_edges_from": {"r2scan": {"electron_barrier_ev": null, "hole_barrier_ev": null}, "hse06": {"electron_barrier_ev": null, "hole_barrier_ev": null}, "dielectric_dependent_pbe0_at_rest": {"electron_barrier_ev": null, "hole_barrier_ev": null}}, "partly_crystallised_but_counted_with_the_rest": {"stacks": "0 of 10", "cells_of_the_glass": "0 of 6"}, "definitions": "The barrier for holes is the channel's valence edge less the insulator's, and that for electrons is the insulator's conduction edge less the channel's. By our own rule, the glass's valence edge passes over one filled level for every 20 anions, which in oxides usually puts it 0.2 to 0.7 eV under the highest, and with nitrogen can put it further. Its conduction edge passes over up to as many empty levels that are spread over fewer than ten atoms.", "notes_on_the_results": {"why_null": "Most of this design's stacks have no gap, so charge can cross their interfaces and pin the line-up. The mean barriers are left null, as are those of each stack with no gap."}, "run_times": ["r²SCAN and HSE06 on the channel's crystal in our DFT code (8 atoms): 120 s on 16 vCPUs (Intel Xeon).", "melt, quench and vibrations of the glass with PET-MAD, 6 runs (112 atoms): 2,227 to 4,585 s each on 4 vCPUs (AMD EPYC).", "r²SCAN relaxation of the glass in our DFT code, 6 runs (112 atoms): 419 to 1,302 s each on 16 vCPUs (AMD EPYC, Intel Xeon).", "levels of the glass in our DFT code, once with HSE06 and twice with dielectric-dependent PBE0, 6 runs (112 atoms): 231 to 445 s each on 16 vCPUs (AMD EPYC, Intel Xeon).", "melt and quench of the insulator on the channel with PET-MAD, 10 runs (230 atoms): 1,054 to 1,429 s each on 16 vCPUs (AMD EPYC, Intel Xeon).", "r²SCAN relaxation of the stack in our DFT code, 10 runs (230 atoms): 230 to 371 s each on 16 vCPUs (AMD EPYC, Intel Xeon)."]}